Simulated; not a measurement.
{"formula": "Cs3PuCl7", "space_group": "Cm", "property": "refractive index and optical absorption", "method": {"name": "r²SCAN+rVV10 by independent particles, moved to HSE06's gap, without excitons, local fields, phonons or spin–orbit coupling", "program": "dft", "known_error": "We have no test on magnets, and in our tests on 54 other crystals with direct gaps over 1.2 eV, it missed the refractive index measured below the gap by 3% on average."}, "notes": ["Spin–orbit coupling, which is left out, splits a partly filled f shell, and may change the gap and this spectrum markedly.", "The onsets share the error of HSE06's gap. We have no test on such magnets, and in our tests on four magnetic dioxides of actinides HSE06 missed the measured gap by 0.3 eV on average.", "Coordinates of k are in the reciprocal axes of the conventional cell.", "The remaining notes are on the crystal's structure and ground state.", "A partly filled 5f shell has several states in r²SCAN, and a calculation can end in one that is up to 0.1 eV per atom above the lowest, with another gap and another ranking of the magnetic orders.", "r²SCAN puts the filled 5f levels of plutonium too high and the empty ones too low, so the real gap may be much wider than r²SCAN's, as it was by 1.5 to 2 eV in our tests of three dioxides.", "r²SCAN+rVV10 can choose the wrong magnetic order, or give one to a crystal that really has none."], "caution": "Some of these results are doubtful; see the notes after them.", "structure": {"cell": {"a": 9.123, "b": 10.009, "c": 9.158, "beta": 110.62}, "sites": [["Cs", "2a", 0, 0, 0], ["Cs", "4b", 0.1017, 0.2542, 0.5276], ["Pu", "2a", 0.5079, 0, 0.0516], ["Cl", "2a", 0.3917, 0, 0.2788], ["Cl", "2a", 0.59, 0, 0.8052], ["Cl", "2a", 0.8933, 0, 0.6096], ["Cl", "4b", 0.2097, 0.322, 0.2056], ["Cl", "4b", 0.3069, 0.1797, 0.9049]], "relaxed_in": "r²SCAN+rVV10", "starting_structure": "a calculated one from the Alexandria database"}, "values": {"refractive_index_at_long_wavelengths": 1.71, "electronic_permittivity": 2.92, "refractive_index_at_589_nm": 1.76, "refractive_index_at_589_nm_by_polarisation": {"at 20° from a": 1.74, "along b": 1.74, "at 41° from c": 1.8}, "birefringence_at_long_wavelengths": 0.041, "birefringence_at_589_nm": 0.06, "abbe_number": null, "onset_of_direct_absorption_at_1_per_μm_eV": 2.3, "onset_above_band_gap_eV": 0.04, "onset_of_direct_absorption_at_10_per_μm_eV": 3.75, "direct_absorption_at_589_nm_per_μm": 0, "efficiency_of_an_ideal_solar_cell_0.5_μm_thick_by_direct_absorption_percent": 9.7}, "ground_state": {"method": "r²SCAN+rVV10", "program": "dft", "energy_above_hull_meV_per_atom": 64, "magnetic_order": "ferromagnetic", "kind_of_order_is_decided_in_this_method": false}, "notes_on_the_results": {"notes": ["Every transition is moved up by 1.16 eV, which makes the least direct gap 2.28 eV, as in HSE06. The band gap in HSE06 is 2.26 eV, and without phonons nothing is absorbed between the two.", "The transition across r²SCAN+rVV10's least direct gap, at a point near k = (0.37, 0, −0.31), is forbidden or nearly so: its Kane energy 2|p|²/m is under 0.01 eV. No transition at that point up to 3.0 eV higher has a mean Kane energy of 1 eV.", "Some polarisation reaches 1 per μm at 2.28 eV, and each has done so by 3.16 eV. But they don't all reach it at once until 3.35 eV.", "Up to 9 eV, the mean ε₂, smoothed by 0.1 eV, has 5 peaks, of which the lowest in energy and the most prominent are 0.74 at 3.8 eV, 1.5 at 5.5 eV, 2.1 at 6.8 eV and 2.6 at 8.5 eV.", "The mean index rises by 0.0378 from 656 to 486 nm, for an Abbe number of 20.2, which doesn't count, since the crystal absorbs at or near those wavelengths.", "Sunlight (AM1.5G) offers 9.6 mA/cm² above the band gap of 2.26 eV, of which a film 500 nm thick on a mirror, with no reflection at its front, absorbs 5.4. With only the radiative loss of a perfect absorber with that gap, a film's efficiency would be 9.7%. That is as uncertain as the absorption near the edge.", "The shift exceeds the gap that it corrects, so the strength of the absorption near the edge is uncertain. Where that absorption is strong, the index is uncertain too, even at long wavelengths. In a magnet one shift for all transitions is crude, and those within an ion's own shell, which colour many such crystals, are missing. With Pu, spin–orbit coupling could lower the edge by anything from almost nothing to about 1.2 eV, and no value from this spectrum is corrected for that. If p, d or f levels of Pu form a band edge, spin–orbit coupling mixes them, which can brighten a weak or forbidden transition, though not one that parity forbids, and can shrink the spread between polarisations. r²SCAN+rVV10 misplaces the f levels of Pu, so the transitions from or to them are unreliable.", "The remaining notes are on the crystal's structure and ground state.", "The crystal's relaxation moved far from the starting structure.", "The ground state's moments on plutonium are the spins alone, without the orbital moments that spin–orbit coupling brings. The real moments on plutonium, and their order, may be quite different, or they may vanish.", "The magnetic order is undecided, since the lowest states are too close to rank with confidence."]}, "run_times": {"this_property": ["HSE06 single point with band energies, 2 runs (11 atoms, 18 k-points, bands at 7 k-points, spin-polarised): 8.8 to 12 min each on 16 vCPUs (Intel Xeon).", "PBEsol+U single point, 2 runs (11 atoms, 9 k-points, spin-polarised): 18 s each on 4 vCPUs (Intel Xeon).", "PBEsol+U search for the lowest filling of the orbitals (11 atoms, 9 k-points, spin-polarised, light settings): 39 s on 4 vCPUs (Intel Xeon).", "r²SCAN+rVV10 single point with independent-particle optics, 2 runs (11 atoms, 96 k-points, spin-polarised): 1.7 min (1 k-point for the optics, 31 empty bands) and 7.4 min (79 empty bands, k·p interpolation between the k-points) on 16 vCPUs (Intel Xeon).", "Together these used 8.0 vCPU-hours."]}}